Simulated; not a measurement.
{"formula": "Ca8Bi5S", "space_group": "I-4", "property": "orbital make-up of the electronic states", "method": {"name": "r²SCAN+rVV10, with Löwdin's projections of the states", "program": "our DFT code", "known_error": "In our tests on 61 crystals, our DFT code and VASP agreed within 0.05 eV on a centre and 1 point on a share nine times in ten, but another choice of orbitals often changes a share by 10 to 60% of itself, and typically moves a centre by 0.1 eV, or by 0.3 for an early metal's d and 0.7 for a metal's p."}, "notes": ["Our DFT code projects the states on free atoms' orbitals, made orthogonal by Löwdin's method, and our own script averages over energy, so counts and shares are approximate.", "A shell's centre is the mean energy of the middle 80% of its filled states, over all its element's atoms, and its marks are the means around their 10% and 90% points. Its count includes its share of the bonds, so a formally empty shell has one too.", "Energies are from the Fermi level, and states are counted down to −17 eV. A shell may have gaps between its marks, so its centre is a mean and needn't be a level. Weight in a distant band can pull a mark far out, and the centre too.", "Densities of states are of both spins, and are converged to about 5%, except beside narrow peaks and in dips. Those at the Fermi level are averaged over about 0.1 eV, so beside a steep edge they take in its tail.", "The rest of the states lies in shells that aren't named, such as most elements' outer s, or in no orbital, as between the atoms. Most metals' empty p shells aren't projected on, so their neighbours' counts and shares take in part of that weight.", "The empty d shell of Ca is projected on for the shares, and not for the counts.", "The d shell of Ca is wide enough to take in part of the neighbours' states, so its weight at the Fermi level can be too high.", "These states are calculated without spin–orbit coupling, which would split Bi 6p."], "structure": {"cell": {"a": 9.388, "c": 9.616}, "sites": [["Ca", "8g", 0.0643, 0.1963, 0.2949], ["Ca", "8g", 0.079, 0.3243, 0.9415], ["Bi", "2a", 0, 0, 0], ["Bi", "8g", 0.1265, 0.2515, 0.6197], ["S", "2c", 0, 0.5, 0.25]], "relaxed_in": "r²SCAN+rVV10", "starting_structure": "a calculated one from the Alexandria database"}, "values": {"filled_shells": {"Bi 6s": {"electrons_per_atom": 1.8, "centre_eV": -10.02, "lower_mark_eV": -10.3, "upper_mark_eV": -9.2}, "Bi 6p": {"electrons_per_atom": 4.8, "centre_eV": -1.4, "lower_mark_eV": -2.7, "upper_mark_eV": -0.3}, "S 3p": {"electrons_per_atom": 5.4, "centre_eV": -3.16, "lower_mark_eV": -3.6, "upper_mark_eV": -1.8}}, "states_at_the_fermi_level_per_eV_per_atom": 0.45, "mean_states_per_eV_per_atom_in_ranges_from_the_fermi_level": {"−1.5 to 0 eV": 0.76, "−0.3 to 0 eV": 0.61, "0 to 0.3 eV": 0.21, "0 to 1.5 eV": 0.049}, "shares_at_the_fermi_level_percent": {"Bi 6p": 69, "Ca 3d": 27, "S 3p": 1, "the rest": 3}, "states_at_the_fermi_level_per_eV_per_atom_of_its_element": {"Ca 3d": 0.21, "Bi 6s": 0.003, "Bi 6p": 0.86, "S 3p": 0.049}}, "ground_state": {"method": "r²SCAN+rVV10", "program": "our DFT code", "energy_above_hull_meV_per_atom": 45, "magnetic_order": "none"}, "notes_on_the_results": {"notes": ["Within 1.5 eV of the Fermi level the density of states, per eV and atom and averaged over about 0.1 eV, is highest (0.93) at −1.05 eV. It stays above half of that from −2.88 to −0.03 eV, which reaches beyond those 1.5 eV. Within 1.5 eV of the Fermi level it is lowest (0.000) at +1.15 eV.", "The remaining notes are on the crystal's structure and ground state.", "The ground state's Fermi level lies about 0.5 eV below a gap of about 1.1 eV, with 1 hole between them for every 14 atoms.", "Spin–orbit coupling takes the ground state's density of states at the Fermi level from 0.45 to 0.32 per eV per atom."]}, "run_times": {"this_property": ["Our DFT code, r²SCAN+rVV10 single point with density of states, 2 runs (14 atoms, 6×6×6 k-mesh, 10×10×10 k-mesh for the density of states): 2.0 to 2.6 min each on 16 vCPUs (Intel Xeon).", "Of these, the runs added for the analysis of the shells (methods run: r²SCAN+rVV10) used 33 vCPU-minutes.", "Of these, the runs added for the analysis of the Fermi level (methods run: r²SCAN+rVV10) used 41 vCPU-minutes.", "A calculation may also rest on runs that weren't added for it."]}}